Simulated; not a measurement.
{"formula": "Ba2Co4Si5", "space_group": "Cmcm", "property": "relaxed structure and formation energy", "method": {"name": "r²SCAN", "program": "dft", "known_error": "On alloys and other crystals with few anions or none in our tests, it missed measured formation enthalpies by 0.05 eV per atom and volumes by 1.5% on average. Its competing phases and elements may have used any of our builds. Put on one zero, their energies agreed within 0.13 meV per atom in nine of ten, but about one magnetic run in fifty ended in another state."}, "notes": ["A learned potential took the relaxation's first steps, and DFT finished it. No distortion of lower symmetry was looked for, except any that an order of spins or orbitals brings, so the crystal may be unstable against one.", "The hull is built from a list of measured and predicted phases of these elements, in the same method. Most of those were relaxed by a learned potential and then loosely by DFT, which in a few left the potential's cell as it was.", "In our tests the cohesive energies of 22 transition metals missed by 0.4 eV per atom on average, and a compound carries its elements' errors in proportion.", "A label such as Co1 counts that element's sites, in the structure's order.", "The formation energy is relative to bcc Ba, ferromagnetic fcc Co (lower in r²SCAN than its usual form) and diamond Si.", "Our list of phases has no other structure of this formula, so none was compared.", "r²SCAN puts the magnetic metals Cr, Fe and Co too low in energy beside many of their compounds, so one that has been made can seem unstable, most of all where that element is among its competing phases. In our tests, the formation energies of CoSb, Co₂P, Zr₂Co, HfCo₂, FeGe, FeSi and Cr₃Si lay about 0.1 to 0.2 eV per atom above measured ones, but those of Pt's alloys with Cr or Fe (CrPt₃, FePt, FePt₃ and Fe₃Pt) lay about as far below.", "In an intermetallic compound, boride, carbide or silicide of a transition metal, the gap in r²SCAN can be too wide as well as too narrow."], "caution": "Some of these results are doubtful; see the notes after them.", "values": {"formation_energy_eV_per_atom": -0.392, "energy_above_hull_meV_per_atom": 79, "cohesive_energy_eV_per_atom": 4.6, "band_gap_eV": 0.11, "gap_is_direct": false, "least_direct_gap_eV": 0.14, "density_g_per_cm3": 5.91, "volume_Å3_per_atom": 16.63, "magnetic_order": "none", "dimensions_of_bonding": 3, "is_polar": false, "nearest_neighbours_Å": {"Co–Si": 2.25, "Ba–Si": 3.19}, "neighbours": {"Ba": "10 Si at 3.19 to 3.49 Å, 4 Co (2 at 3.30 and 2 at 3.45 Å) and 2 Ba at 3.31 Å", "Co1": "5 Si (1 at 2.25, 3 at 2.33 and 1 at 2.45 Å), 3 Co (1 at 2.41 and 2 at 2.71 Å) and 2 Ba at 3.30 Å", "Co2": "5 Si at 2.28 to 2.43 Å, 3 Co (1 at 2.49 and 2 at 2.71 Å) and 2 Ba at 3.45 Å", "Si1": "4 Co (2 at 2.43 and 2 at 2.45 Å), 4 Si (2 at 2.81 and 2 at 2.83 Å) and 4 Ba at 3.49 Å", "Si2": "4 Co (1 at 2.25, 2 at 2.30 and 1 at 2.33 Å), 2 Si at 2.48 and 2.81 Å and 4 Ba (2 at 3.19 and 2 at 3.39 Å)", "Si3": "4 Co (1 at 2.28 and 3 at 2.33 Å), 1 Si at 2.83 Å and 4 Ba (2 at 3.24 and 2 at 3.31 Å)"}, "lowest_mixture_of_other_formulas": [{"formula": "CoSi", "space_group": "P2_13", "share_of_atoms": 0.727, "formation_energy_eV_per_atom": -0.479, "structure_is_from": "the Materials Project"}, {"formula": "Ba2Si", "space_group": "Pnma", "share_of_atoms": 0.273, "formation_energy_eV_per_atom": -0.448, "structure_is_from": "the Materials Project"}], "energy_above_that_mixture_meV_per_atom": 79}, "structure": {"cell": {"a": 10.621, "b": 6.307, "c": 10.925}, "sites": [["Ba", "8e", 0.2033, 0, 0], ["Co", "8f", 0, 0.3137, 0.1397], ["Co", "8g", 0.117, 0.6437, 0.25], ["Si", "4c", 0, 0.975, 0.25], ["Si", "8f", 0, 0.3492, 0.573], ["Si", "8g", 0.1878, 0.2944, 0.25]], "relaxed_in": "r²SCAN", "before_relaxation": {"source": "a guess, made by putting other elements into a known structure and scaling its cell", "space_group": "Cmcm", "cell": {"a": 10.578, "b": 6.354, "c": 10.841}, "sites": [["Ba", "8e", 0.202, 0, 0], ["Co", "8f", 0, 0.3057, 0.135], ["Co", "8g", 0.1216, 0.6469, 0.25], ["Si", "4c", 0, 0.9781, 0.25], ["Si", "8f", 0, 0.3409, 0.5714], ["Si", "8g", 0.1913, 0.3018, 0.25]]}}, "notes_on_the_results": {"notes": ["With a gap as narrow as this crystal's, r²SCAN can put the wrong valley lowest, as it does in Ge.", "No moments survive from a start with parallel spins.", "The band gap is indirect, from a point near k = (0, 0, 0.27) to Γ. At their nearest, the two edges' k-points lie 0.15 Å⁻¹ apart. The least direct gap lies at Γ. Here k is in the reciprocal axes of the conventional cell."]}, "run_times": {"relaxation_and_ground_state": ["The learned potential PET-OMat, first guess at the structure, which DFT may not use (22 atoms): 16 s on 4 vCPUs (AMD EPYC).", "r²SCAN single point, 4 runs (22 atoms): from 14 s (48 k-points, light settings) to 45 s (108 k-points) on 4 vCPUs, summing to 1.7 min.", "r²SCAN single point (22 atoms, 128 k-points): 10 s on 16 vCPUs (AMD EPYC).", "r²SCAN relaxation (22 atoms, 48 k-points, 7 steps): 15 s on 16 vCPUs (Intel Xeon).", "r²SCAN single point with band energies, 3 runs (22 atoms, 75 k-points): from 7 s (bands at 18 k-points) to 19 s (bands at 107 k-points) on 16 vCPUs, summing to 36 s.", "r²SCAN single point with band energies, 3 runs (22 atoms, 75 k-points): from 17 s (bands at 1 k-point) to 22 s (bands at 9 k-points) on 4 vCPUs, summing to 58 s.", "Together these used 28 vCPU-minutes."]}}